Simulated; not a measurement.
{"formula": "K4CdP2", "space_group": "R-3m", "property": "dielectric response", "method": {"name": "r²SCAN perturbation theory for the field, and r²SCAN+rVV10 finite displacements for the vibrations, at 0 K", "program": "dft", "known_error": "In our tests against measurements, in r²SCAN, electronic permittivities of main-group and closed-shell compounds were typically 4% too high (65 crystals), and static ones under 20 were 4% off (85, mostly measured at room temperature)."}, "notes": ["In our tests on crystals that have gaps under 1.5 eV and no Pb or Bi, the electronic permittivity was up to 40% off.", "The indices and the reflectance, at normal incidence, hold well below the gap and above the vibrations, and the polarisability is by Clausius and Mossotti's relation. A single permittivity is a mean over directions, and the single index and the reflectance follow from the mean electronic permittivity. The principal indices are listed lowest first, and the birefringence is their spread.", "Tensors have x along a and y in the plane of a and b, and a Born tensor is that of the atom at its site's listed position, with a row for each direction of the field. An element's sites are numbered in the structure's order.", "The listed frequencies are harmonic, at Γ and transverse, with each degenerate set given once. Stability away from Γ wasn't calculated.", "The remaining notes are on the crystal's structure and ground state.", "The gap in r²SCAN+rVV10 is typically 20 to 30% too narrow, by our tests."], "caution": "Some of these results are doubtful; see the notes after them.", "structure": {"cell": {"a": 5.64, "c": 26.948}, "sites": [["K", "6c", 0, 0, 0.2079], ["K", "6c", 0, 0, 0.3925], ["Cd", "3a", 0, 0, 0], ["P", "6c", 0, 0, 0.0887]], "relaxed_in": "r²SCAN+rVV10", "starting_structure": "a calculated one from the Materials Project"}, "values": {"static_permittivity": 7.64, "electronic_permittivity": 4.46, "ionic_permittivity": 3.18, "refractive_index": 2.11, "principal_refractive_indices": [1.975, 1.975, 2.362], "birefringence": 0.387, "reflectance_below_the_gap": 0.128, "electronic_polarisability_Å3_per_formula_unit": 31.6, "static_permittivity_tensor": [[6.3, 0, 0], [0, 6.3, 0], [0, 0, 10.3]], "electronic_permittivity_tensor": [[3.9, 0, 0], [0, 3.9, 0], [0, 0, 5.58]], "born_charges_e": [{"site": "K1", "mean": 1.03, "tensor": [[0.89, 0, 0], [0, 0.89, 0], [0, 0, 1.32]]}, {"site": "K2", "mean": 0.94, "tensor": [[1.04, 0, 0], [0, 1.04, 0], [0, 0, 0.75]]}, {"site": "Cd", "mean": 0.36, "tensor": [[-0.48, 0, 0], [0, -0.48, 0], [0, 0, 2.05]]}, {"site": "P", "mean": -2.15, "tensor": [[-1.68, 0, 0], [0, -1.68, 0], [0, 0, -3.1]]}], "infrared_active_frequencies_cm-1": [71, 82, 120, 125, 162, 349], "permittivity_that_each_adds": [0.75, 0.25, 0.0, 0.51, 1.35, 0.33], "other_optical_frequencies_cm-1": [52, 77, 117, 123, 156, 324], "highest_polar_longitudinal_frequency_cm-1": 380}, "measured": ["The measured highest infrared-active phonon that isn't an LO mode is 355 cm⁻¹, the highest infrared-active mode, by far-infrared spectroscopy, on a powder pressed in polyethylene (Eisenmann and Somer, Zeitschrift für Naturforschung B, 1989).", "A measured frequency includes anharmonicity, which a harmonic one leaves out, and a mode that the measurement doesn't see can lie higher.", "Measured: highest zone-centre phonon 355 cm⁻¹ (powder, far-infrared absorption)."], "ground_state": {"method": "r²SCAN+rVV10", "program": "dft", "energy_above_hull_meV_per_atom": 0, "magnetic_order": "none"}, "notes_on_the_results": {"notes": ["The least direct gap is only 1.24 eV in r²SCAN+rVV10, whose gaps are usually too narrow, so the electronic permittivity and the figures that grow with it may be too large. In our tests r²SCAN's ε∞ was 7% above measurement in GaAs, but 29% in Cu₂O, whose band edge has d states.", "Of the 3.18 that the ions add to the mean permittivity, 1.35 comes from the vibration at 162 cm⁻¹ (kinetic energy 74% P and 25% K), 0.75 from that at 71 cm⁻¹ (76% K and 16% Cd) and 0.51 from that at 125 cm⁻¹ (76% K and 18% Cd). The polar vibrations' mean frequency, weighted by what each adds and taken over inverse squares, is 108 cm⁻¹.", "The lowest optical vibration's kinetic energy is 61% K and 39% P, and the highest one's 68% P and 32% Cd.", "The structure's symmetry forbids piezoelectricity."]}, "run_times": {"this_property": ["r²SCAN+rVV10 finite-difference Γ-point phonons with their ground state (7 atoms, 108 k-points): 25 s on 16 vCPUs (AMD EPYC).", "r²SCAN DFPT permittivity and Born charges with their ground state (7 atoms, 108 k-points, further k-points of its own for the field's response): 23 s on 16 vCPUs (AMD EPYC).", "Together these used 13 vCPU-minutes."]}}